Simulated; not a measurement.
{"formula": "BeO", "space_group": "F-43m", "property": "refractive index and optical absorption", "method": {"name": "r²SCAN by independent particles, moved to HSE06's gap, without excitons, local fields, phonons or spin–orbit coupling", "program": "dft", "known_error": "In our tests on 54 crystals with direct gaps over 1.2 eV, it missed the refractive index measured below the gap by 3% on average, while Abbe numbers were about a quarter too high, and absorption near the edge was often only half the measured."}, "notes": ["The onsets rest on HSE06's gap, which is too narrow in such oxides, and leave out excitons, which lower a real edge and so take back some of that error: little of it in MgO, and more than all of it in cubic Li₂O.", "The remaining notes are on the crystal's structure and ground state.", "The gap in r²SCAN is typically 20 to 30% too narrow, by our tests."], "caution": "The crystal's structure or ground state is in some doubt; see the notes after the results.", "structure": {"cell": {"a": 3.796}, "sites": [["Be", "4a", 0, 0, 0], ["O", "4c", 0.25, 0.25, 0.25]], "relaxed_in": "r²SCAN", "starting_structure": "a calculated one from the Alexandria database"}, "values": {"refractive_index_at_long_wavelengths": 1.68, "electronic_permittivity": 2.82, "refractive_index_at_589_nm": 1.69, "abbe_number": 110, "onset_of_direct_absorption_at_1_per_μm_eV": 9.52, "onset_above_band_gap_eV": 0.84, "onset_of_direct_absorption_at_10_per_μm_eV": 9.91, "direct_absorption_at_589_nm_per_μm": 0, "efficiency_of_an_ideal_solar_cell_0.5_μm_thick_by_direct_absorption_percent": 0.0}, "measured": ["Measured on BeO (P63mc): electronic permittivity 3 (optical dielectric constant).", "Measured on BeO (wurtzite, P63mc): electronic permittivity 2.95.", "Measured on BeO (alpha, P63mc): electronic permittivity 3 (300 K, approximate).", "Measured on BeO (hexagonal, P63mc): refractive index 1.719 (293 K).", "Measured on BeO (phase not stated): refractive index 1.73 (single crystal, median index).", "Measured on BeO (bromellite (wurtzite type), P63mc): refractive index 1.719 (at 589 nm)."], "ground_state": {"method": "r²SCAN", "program": "dft", "energy_above_hull_meV_per_atom": 7, "magnetic_order": "none"}, "notes_on_the_results": {"notes": ["Every transition is moved up by 1.01 eV, which makes the least direct gap 9.52 eV, as in HSE06. The band gap in HSE06 is 8.68 eV, and without phonons nothing is absorbed between the two.", "The transition across r²SCAN's least direct gap, at Γ, is allowed: its Kane energy 2|p|²/m is 13.72 eV, as a mean over polarisations. That is summed over the 3 transitions within about 0.03 eV of the lowest.", "Up to 17 eV, the mean ε₂, smoothed, has peaks of 4.4 at 12.5 eV and 4.4 at 14.8 eV.", "The remaining notes are on the crystal's structure and ground state.", "The crystal lies 7 meV per atom above another structure of this formula, a measured one (COD 9008861) in space group P6_3mc."]}, "run_times": {"this_property": ["HSE06 single point with band energies (2 atoms, 7×7×7 k-mesh, bands at 2 k-points): 4 s on 16 vCPUs (AMD EPYC).", "r²SCAN single point with independent-particle optics, 2 runs (2 atoms, 11×11×11 k-mesh): 2 s (1 k-point for the optics, 5 empty bands) and 3 s (6 empty bands) on 4 vCPUs (AMD EPYC).", "Together these used 84 vCPU-seconds."]}}